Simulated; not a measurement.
{"formula": "C14H12ClN3OS", "space_group": "P-1", "property": "band gap", "method": {"name": "HSE06, without phonons or spin–orbit coupling, but for the values that name the coupling", "program": "dft", "known_error": ""}, "notes": ["HSE06's band edges were sought on its k-mesh, at points where the ground state's bands lie at or near their edges, and where its own levels pointed to a narrower gap. So a place that symmetry doesn't fix is usually taken from those bands, and is only rough.", "Coordinates of k are in the reciprocal axes of the conventional cell."], "values": {"band_gap_eV": 3.34, "gap_type": "indirect", "valence_top_at": "Γ", "conduction_bottom_at": "near k = (0.26, −0.32, 0.58)", "least_direct_gap_eV": 3.39, "least_direct_gap_at": "near k = (0.26, −0.32, 0.58)", "band_gap_with_spin_orbit_eV": 3.34}, "structure": {"cell": {"a": 8.138, "b": 8.899, "c": 9.889, "alpha": 80.49, "beta": 65.38, "gamma": 85.59}, "sites": [["C", "2i", 0, 0.3399, 0.176], ["C", "2i", 0.0053, 0.7116, 0.9465], ["C", "2i", 0.0951, 0.7426, 0.6821], ["C", "2i", 0.1015, 0.8419, 0.9256], ["C", "2i", 0.1393, 0.7568, 0.4134], ["C", "2i", 0.1879, 0.92, 0.7809], ["C", "2i", 0.2727, 0.9988, 0.2473], ["C", "2i", 0.2851, 0.0653, 0.7531], ["C", "2i", 0.3036, 0.1981, 0.3914], ["C", "2i", 0.3458, 0.1434, 0.2562], ["C", "2i", 0.3729, 0.3351, 0.3928], ["C", "2i", 0.461, 0.2271, 0.1213], ["C", "2i", 0.4651, 0.638, 0.8785], ["C", "2i", 0.4885, 0.4153, 0.2573], ["H", "2i", 0.0662, 0.3496, 0.9416], ["H", "2i", 0.0337, 0.5841, 0.5814], ["H", "2i", 0.0766, 0.4391, 0.164], ["H", "2i", 0.1126, 0.8816, 0.0192], ["H", "2i", 0.1971, 0.1618, 0.7418], ["H", "2i", 0.2122, 0.1375, 0.4978], ["H", "2i", 0.2338, 0.9254, 0.4716], ["H", "2i", 0.3184, 0.075, 0.8473], ["H", "2i", 0.3369, 0.3794, 0.4972], ["H", "2i", 0.3715, 0.5758, 0.9827], ["H", "2i", 0.4075, 0.0732, 0.6488], ["H", "2i", 0.497, 0.1834, 0.0166], ["O", "2i", 0.2677, 0.9734, 0.1321], ["N", "2i", 0.094, 0.6879, 0.5575], ["N", "2i", 0.1852, 0.8696, 0.661], ["N", "2i", 0.2148, 0.8973, 0.3813], ["S", "2i", 0.0961, 0.6675, 0.2955], ["Cl", "2i", 0.4243, 0.413, 0.7421]], "relaxed_in": "r²SCAN+rVV10", "starting_structure": "a measured one from the Crystallography Open Database"}, "ground_state": {"method": "r²SCAN+rVV10", "program": "dft", "energy_above_hull_meV_per_atom": 232, "band_gap_eV": 2.47, "magnetic_order": "none"}, "notes_on_the_results": {"notes": ["Spin–orbit coupling doesn't change the gap in r²SCAN on this structure, and so is taken not to change HSE06's."]}, "run_times": {"this_property": ["HSE06 single point with band energies (64 atoms, 18 k-points, bands at 8 k-points): 63 s on 32 vCPUs (Intel Xeon).", "r²SCAN single point, 2 runs (64 atoms): 9 s (18 k-points) and 38 s (72 k-points) on 16 vCPUs (Intel Xeon).", "r²SCAN single point with band energies, 3 runs (64 atoms, 18 k-points): from 32 s (bands at 45 k-points) to 44 s (bands at 97 k-points) on 16 vCPUs (Intel Xeon), summing to 2.0 min.", "r²SCAN+SOC single point with band energies (64 atoms, 18 k-points, with a search for the band edges over many further k-points): 38 s on 16 vCPUs (Intel Xeon).", "Together these used 88 vCPU-minutes.", "Of these, the runs added for a study of the band edges with spin–orbit coupling (methods run: r²SCAN, r²SCAN+SOC) used 54 vCPU-minutes.", "A calculation may also rest on runs that weren't added for it."]}}